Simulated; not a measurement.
{"formula": "Sr3Mo2O7", "space_group": "Immm", "property": "shifts of the vibrations at Γ with pressure", "method": {"name": "harmonic modes at Γ, from force constants by displacements in r²SCAN+U, in cells with 2% less and more volume, with the shape and atoms relaxed, in the same magnetic order", "program": "The DFT code, with our own scripts for the modes and their slopes", "known_error": "In our only test on a metal, Sb, the slope was nearly twice the measured one, while in 14 insulators without moments, half of 62 measured slopes, all under 10 cm⁻¹ per GPa, were met within 0.4."}, "notes": ["A Grüneisen parameter is −d ln ν/d ln V, and a slope is that times the frequency over the bulk modulus, both at zero pressure and 0 K.", "In our tests, two codes' Grüneisen parameters differed by up to 0.15 for lines above 170 cm⁻¹, and mostly by up to 0.4 for those from 90 to 150, and none under 90 was compared. For a line near 90 cm⁻¹ that pressure softens fast, they were −5.9 and −4.4.", "In our tests on 20 non-magnetic metals in r²SCAN, 1.5 times the k-points along each axis changed the highest line's Grüneisen parameter by 3% or less in 18, and by 10 and 14% in the other two.", "The magnetic order lowers the symmetry, and so splits some lines. Their means are given.", "The k-points can move a metal's low modes far: in our tests a denser mesh raised one by half in one metal, and made a large imaginary one real in another.", "The remaining notes are on the crystal's structure and ground state.", "r²SCAN+U can choose the wrong magnetic order, or give one to a crystal that really has none.", "With a U, an order of the d orbitals can distort a crystal far more than it really does."], "caution": "Some of these results are doubtful; see the notes after them.", "structure": {"cell": {"a": 3.899, "b": 4.048, "c": 20.863}, "sites": [["Sr", "2a", 0, 0, 0], ["Sr", "4i", 0, 0, 0.1868], ["Mo", "4i", 0, 0, 0.4016], ["O", "2c", 0.5, 0.5, 0], ["O", "4i", 0, 0, 0.3028], ["O", "4j", 0.5, 0, 0.0974], ["O", "4j", 0.5, 0, 0.4024]], "relaxed_in": "r²SCAN+U (U = 2.7 eV on Mo)", "starting_structure": "a calculated one from the Materials Project"}, "values": {"highest_mode_slope_cm-1_per_GPa": 9.2, "highest_mode_gruneisen_parameter": 2.13, "least_gruneisen_parameter_of_modes_from_50_cm-1": 0.18, "modes": [{"frequency_cm-1": 74, "symmetry": "B3u", "allowed_in": "infrared", "gruneisen_parameter": 5.0, "slope_cm-1_per_GPa": 2.4, "kinetic_energy_and_motion": "Sr 98%"}, {"frequency_cm-1": 81, "symmetry": "B2g", "allowed_in": "Raman", "gruneisen_parameter": 1.1, "slope_cm-1_per_GPa": 0.6, "kinetic_energy_and_motion": "Sr 66%, Mo 24%"}, {"frequency_cm-1": 82, "symmetry": "B2u", "allowed_in": "infrared", "gruneisen_parameter": 3.7, "slope_cm-1_per_GPa": 2.0, "kinetic_energy_and_motion": "Sr 99%"}, {"frequency_cm-1": 88, "symmetry": "B3g", "allowed_in": "Raman", "gruneisen_parameter": 0.9, "slope_cm-1_per_GPa": 0.5, "kinetic_energy_and_motion": "Sr 70%, Mo 21%"}, {"frequency_cm-1": 111, "symmetry": "B3u", "allowed_in": "infrared", "gruneisen_parameter": 3.5, "slope_cm-1_per_GPa": 2.5, "kinetic_energy_and_motion": "Sr 54%, O 23%, Mo 23%"}, {"frequency_cm-1": 117, "symmetry": "B2u", "allowed_in": "infrared", "gruneisen_parameter": 3.6, "slope_cm-1_per_GPa": 2.7, "kinetic_energy_and_motion": "Sr 53%, O 24%, Mo 23%"}, {"frequency_cm-1": 122, "symmetry": "B2g", "allowed_in": "Raman", "gruneisen_parameter": 3.1, "slope_cm-1_per_GPa": 2.4, "kinetic_energy_and_motion": "Mo 40%, Sr 30%, O 29%"}, {"frequency_cm-1": 123, "symmetry": "B3g", "allowed_in": "Raman", "gruneisen_parameter": 3.3, "slope_cm-1_per_GPa": 2.6, "kinetic_energy_and_motion": "Mo 39%, O 35%, Sr 26%"}, {"frequency_cm-1": 131, "symmetry": "B1u", "allowed_in": "infrared", "gruneisen_parameter": 1.9, "slope_cm-1_per_GPa": 1.6, "kinetic_energy_and_motion": "Sr 85%"}, {"frequency_cm-1": 173, "symmetry": "B1u", "allowed_in": "infrared", "gruneisen_parameter": 2.51, "slope_cm-1_per_GPa": 2.8, "kinetic_energy_and_motion": "Sr 67%, Mo 21%"}, {"frequency_cm-1": 178, "symmetry": "Ag", "allowed_in": "Raman", "gruneisen_parameter": 2.63, "slope_cm-1_per_GPa": 3.0, "kinetic_energy_and_motion": "Sr 51%, Mo 30%, O 19%"}, {"frequency_cm-1": 182, "symmetry": "B2u", "allowed_in": "infrared", "gruneisen_parameter": 0.18, "slope_cm-1_per_GPa": 0.2, "kinetic_energy_and_motion": "O 97%"}, {"frequency_cm-1": 197, "symmetry": "Ag", "allowed_in": "Raman", "gruneisen_parameter": 1.96, "slope_cm-1_per_GPa": 2.5, "kinetic_energy_and_motion": "Sr 48%, Mo 41%"}, {"frequency_cm-1": 202, "symmetry": "B3u", "allowed_in": "infrared", "gruneisen_parameter": 0.39, "slope_cm-1_per_GPa": 0.5, "kinetic_energy_and_motion": "O 92%"}, {"frequency_cm-1": 234, "symmetry": "B2g", "allowed_in": "Raman", "gruneisen_parameter": 0.49, "slope_cm-1_per_GPa": 0.8, "kinetic_energy_and_motion": "O 88%"}, {"frequency_cm-1": 242, "symmetry": "B3g", "allowed_in": "Raman", "gruneisen_parameter": 0.42, "slope_cm-1_per_GPa": 0.7, "kinetic_energy_and_motion": "O 87%"}, {"frequency_cm-1": 261, "symmetry": "B3u", "allowed_in": "infrared", "gruneisen_parameter": 0.85, "slope_cm-1_per_GPa": 1.4, "kinetic_energy_and_motion": "O 97%"}, {"frequency_cm-1": 264, "symmetry": "B2u", "allowed_in": "infrared", "gruneisen_parameter": 0.75, "slope_cm-1_per_GPa": 1.3, "kinetic_energy_and_motion": "O 92%"}, {"frequency_cm-1": 304, "symmetry": "B1u", "allowed_in": "infrared", "gruneisen_parameter": 0.81, "slope_cm-1_per_GPa": 1.6, "kinetic_energy_and_motion": "O 98%"}, {"frequency_cm-1": 317, "symmetry": "Ag", "allowed_in": "Raman", "gruneisen_parameter": 0.83, "slope_cm-1_per_GPa": 1.7, "kinetic_energy_and_motion": "O 98%"}, {"frequency_cm-1": 323, "symmetry": "B2g", "allowed_in": "Raman", "gruneisen_parameter": 0.91, "slope_cm-1_per_GPa": 1.9, "kinetic_energy_and_motion": "O 81%, Mo 19%"}, {"frequency_cm-1": 327, "symmetry": "B3u", "allowed_in": "infrared", "gruneisen_parameter": 0.83, "slope_cm-1_per_GPa": 1.8, "kinetic_energy_and_motion": "O 75%, Mo 24%"}, {"frequency_cm-1": 372, "symmetry": "B3g", "allowed_in": "Raman", "gruneisen_parameter": 0.71, "slope_cm-1_per_GPa": 1.7, "kinetic_energy_and_motion": "O 76%, Mo 24%"}, {"frequency_cm-1": 375, "symmetry": "B2u", "allowed_in": "infrared", "gruneisen_parameter": 0.71, "slope_cm-1_per_GPa": 1.7, "kinetic_energy_and_motion": "O 74%, Mo 26%"}, {"frequency_cm-1": 393, "symmetry": "B1u", "allowed_in": "infrared", "gruneisen_parameter": 0.71, "slope_cm-1_per_GPa": 1.8, "kinetic_energy_and_motion": "O 67%, Mo 32%"}, {"frequency_cm-1": 453, "symmetry": "Ag", "allowed_in": "Raman", "gruneisen_parameter": 0.51, "slope_cm-1_per_GPa": 1.5, "kinetic_energy_and_motion": "O 83%, Mo 17%"}, {"frequency_cm-1": 479, "symmetry": "B1u", "allowed_in": "infrared", "gruneisen_parameter": 1.92, "slope_cm-1_per_GPa": 6.0, "kinetic_energy_and_motion": "O 97%; stretches Mo–O"}, {"frequency_cm-1": 596, "symmetry": "B3g", "allowed_in": "Raman", "gruneisen_parameter": 2.51, "slope_cm-1_per_GPa": 9.7, "kinetic_energy_and_motion": "O 93%; stretches Mo–O"}, {"frequency_cm-1": 597, "symmetry": "B2u", "allowed_in": "infrared", "gruneisen_parameter": 2.5, "slope_cm-1_per_GPa": 9.7, "kinetic_energy_and_motion": "O 93%; stretches Mo–O"}, {"frequency_cm-1": 601, "symmetry": "Ag", "allowed_in": "Raman", "gruneisen_parameter": 1.28, "slope_cm-1_per_GPa": 5.0, "kinetic_energy_and_motion": "O 89%; stretches Mo–O"}, {"frequency_cm-1": 601, "symmetry": "B1u", "allowed_in": "infrared", "gruneisen_parameter": 1.71, "slope_cm-1_per_GPa": 6.7, "kinetic_energy_and_motion": "O 99%; stretches Mo–O"}, {"frequency_cm-1": 662, "symmetry": "B2g", "allowed_in": "Raman", "gruneisen_parameter": 2.15, "slope_cm-1_per_GPa": 9.2, "kinetic_energy_and_motion": "O 92%; stretches Mo–O"}, {"frequency_cm-1": 666, "symmetry": "B3u", "allowed_in": "infrared", "gruneisen_parameter": 2.13, "slope_cm-1_per_GPa": 9.2, "kinetic_energy_and_motion": "O 92%; stretches Mo–O"}], "bulk_modulus_GPa": 154, "percent_change_of_axes_for_1_percent_of_volume": {"a": 0.27, "b": 0.35, "c": 0.38}}, "ground_state": {"method": "r²SCAN+U", "program": "dft", "energy_above_hull_meV_per_atom": 19, "magnetic_order": "antiferromagnetic", "kind_of_order_is_decided_in_this_method": false}, "notes_on_the_results": {"notes": ["If it's really a metal, free electrons largely hide the infrared lines.", "Its harmonic spectrum, by frozen waves, isn't settled, since shifts of the atoms by about 0.003 Å changed the energy or the moments by more than harmonic forces allow. So its stability isn't known, and the same may have spoilt the numbers here.", "The remaining notes are on the crystal's structure and ground state.", "The crystal's relaxation began in space group I4/mmm with 12 atoms in the primitive cell, and didn't keep that symmetry.", "Another structure of this formula, one built by analogy in space group P1, lies 18 meV per atom below the crystal.", "The magnetic order is in doubt, since the runs that ranked the orders may have filled the orbitals differently.", "The crystal comes out as a metal with its U, which suits insulators: a U favours moments, and an order of charges or orbitals that would open a gap can be missed."]}, "run_times": {"this_property": ["r²SCAN+U relaxation in a fixed cell, 7 runs (24 atoms, 320 k-points, spin-polarised): from 45 s (2 steps) to 2.1 min (5 steps) on 16 vCPUs (AMD EPYC), summing to 8.0 min.", "r²SCAN+U finite-difference Γ-point phonons with their ground state, 3 runs (24 atoms, 320 k-points, spin-polarised): 2.1 to 2.4 h each on 16 vCPUs (AMD EPYC), summing to 6.7 h.", "Together these used 109 vCPU-hours."]}}